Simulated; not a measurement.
{"formula": "Nb2MnB2", "space_group": "Immm", "property": "relaxed structure and formation energy", "method": {"name": "r²SCAN", "program": "dft", "known_error": "On magnetic metals in our tests, it missed measured formation enthalpies by 0.08 eV per atom and volumes by 2% on average. Its competing phases and elements may have used any of our builds. Put on one zero, their energies agreed within 0.13 meV per atom in nine of ten, but about one magnetic run in fifty ended in another state."}, "notes": ["A learned potential took the relaxation's first steps, and DFT finished it. No distortion of lower symmetry was looked for, except any that an order of spins or orbitals brings, so the crystal may be unstable against one.", "The hull is built from a list of measured and predicted phases of these elements, in the same method. Most of those were relaxed by a learned potential and then loosely by DFT, which in a few left the potential's cell as it was.", "In our tests the cohesive energies of 22 transition metals missed by 0.4 eV per atom on average, and a compound carries its elements' errors in proportion.", "The states at the Fermi level are averaged over about 0.1 eV.", "The formation energy is relative to bcc Nb, antiferromagnetic δ-Mn (lower in r²SCAN than its usual form) and α-rhombohedral B.", "r²SCAN can give a metal moments that are too large, or that the real one lacks, and can choose the wrong order."], "values": {"formation_energy_eV_per_atom": -0.624, "energy_above_hull_meV_per_atom": 57, "cohesive_energy_eV_per_atom": 6.32, "band_gap_eV": 0.0, "states_at_fermi_level_per_eV_per_atom": 0.35, "unenhanced_sommerfeld_coefficient_mJ_per_K2_per_mol_of_atoms": 0.83, "density_g_per_cm3": 7.53, "volume_Å3_per_atom": 11.58, "magnetic_order": "antiferromagnetic", "kind_of_order_is_decided_in_this_method": true, "net_moment_μB_per_formula_unit": 0.0, "dimensions_of_bonding": 3, "is_polar": false, "nearest_neighbours_Å": {"B–B": 1.83, "Mn–B": 2.21, "Nb–B": 2.42}, "neighbours": {"Nb": "6 B (4 at 2.42 and 2 at 2.61 Å), 4 Mn (2 at 2.71 and 2 at 2.84 Å) and 7 Nb (4 at 2.98, 1 at 3.03 and 2 at 3.29 Å)", "Mn": "4 B at 2.21 Å and 8 Nb (4 at 2.71 and 4 at 2.84 Å)", "B": "1 B at 1.83 Å, 2 Mn at 2.21 Å and 6 Nb (4 at 2.42 and 2 at 2.61 Å)"}, "shortest_distances_of_other_pairs_Å": {"Mn–Mn": 3.29}, "lowest_mixture_of_other_formulas": [{"formula": "NbB", "space_group": "Cmcm", "share_of_atoms": 0.8, "formation_energy_eV_per_atom": -0.851, "structure_is_from": "the Materials Project"}, {"formula": "Mn", "share_of_atoms": 0.2}], "energy_above_that_mixture_meV_per_atom": 57}, "structure": {"cell": {"a": 3.29, "b": 4.797, "c": 7.334}, "sites": [["Nb", "4i", 0, 0, 0.2931], ["Mn", "2b", 0, 0.5, 0.5], ["B", "4g", 0, 0.3091, 0]], "relaxed_in": "r²SCAN", "before_relaxation": {"source": "a calculated one from the Alexandria database", "space_group": "Immm", "cell": {"a": 3.261, "b": 4.805, "c": 7.319}, "sites": [["Nb", "4i", 0, 0, 0.2885], ["Mn", "2b", 0, 0.5, 0.5], ["B", "4g", 0, 0.3073, 0]]}}, "notes_on_the_results": {"notes": ["Another structure of this formula, one built by analogy in space group P4/mbm, lies 12 meV per atom below the crystal. That structure has a formation energy of −0.635 eV per atom and 11.5 Å³ per atom, and is listed with 10 atoms in its primitive cell. On its own mesh of k-points, that structure's gap is zero in r²SCAN."]}, "run_times": {"relaxation_and_ground_state": ["The learned potential PET-OMat, first guess at the structure, which DFT may not use (5 atoms): 8 s on 4 vCPUs (AMD EPYC).", "r²SCAN single point, 13 runs: from 7 s (5 atoms, 768 k-points, light settings) to 39 s (5 atoms, 1,536 k-points, spin-polarised) on 4 vCPUs, summing to 3.8 min.", "r²SCAN single point, 8 runs (spin-polarised): from 5 s (10 atoms, 384 k-points, light settings) to 21 s (10 atoms, 770 k-points) on 16 vCPUs, summing to 86 s.", "r²SCAN relaxation, 8 runs (spin-polarised): from 5 s (5 atoms, 648 k-points, 6 steps) to 37 s (10 atoms, 288 k-points, 7 steps) on 16 vCPUs, summing to 1.7 min.", "r²SCAN single point with band energies (10 atoms, 770 k-points, bands at 336 k-points, spin-polarised): 16 s on 16 vCPUs (Intel Xeon).", "Together these used 70 vCPU-minutes."]}}